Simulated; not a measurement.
{"formula": "BaAgSeF", "space_group": "P4/nmm", "property": "vacancy", "of": {"defect": "Ag vacancy", "charge": 0}, "method": {"name": "r²SCAN supercell, relaxed in a fixed cell", "program": "dft", "known_error": "In 25 pure metals the vacancy's energy was 0.3 eV from the measured one on average and up to 1.1 eV off, and five vacancies other than O's in compounds with a gap were 0.2 to 1.1 eV too low; no alloy or metallic compound was checked, and of magnetic compounds only two oxides, whose O vacancies were 0.3 and 0.9 eV too high."}, "notes": ["It is in a supercell of 64 atoms that repeats every 12.3 Å.", "In the compound the chemical potential of Ag is at most its element's, and wherever it is lower, the vacancy costs less by as much.", "This functional tends to spread holes that may really be localised, with a distortion and a deep level, and no starting structure was made to localise a single one.", "Only the neutral defect was calculated, though in a crystal with a gap a charged one may cost less.", "The remaining notes are on the crystal's structure and ground state.", "r²SCAN puts Cu's and Ag's filled d levels too high, so such a compound's gap is typically 0.6 to 1.1 eV too narrow, and can close."], "values": {"formation_energy_with_its_atom_put_in_its_element_eV": 0.87, "the_same_with_no_atom_moved_eV": 1.02, "element_as": "fcc Ag (space group Fm-3m)", "change_of_net_moment_muB": null}, "structure": {"origin_choice": 2, "cell": {"a": 4.354, "c": 9.489}, "sites": [["Ag", "2a", 0.75, 0.25, 0], ["Ba", "2c", 0.25, 0.25, 0.3411], ["Se", "2c", 0.25, 0.25, 0.8185], ["F", "2b", 0.75, 0.25, 0.5]], "relaxed_in": "r²SCAN", "starting_structure": "a calculated one from the Materials Project"}, "ground_state": {"method": "r²SCAN", "program": "dft", "energy_above_hull_meV_per_atom": 0, "magnetic_order": "none"}, "notes_on_the_results": {"notes": ["Relaxing moves the nearest atoms: 4 Se by 0.03 Å outwards; 4 Ag by 0.14 Å inwards.", "It has no moment in this cell, where both spins share an odd number of electrons equally, though a lone vacancy would have at least one unpaired. The crystal's gap in r²SCAN is 1.75 eV, and the vacancy leaves 1.0 holes in the valence band or near it.", "A learned potential (PET-OMat) gave DFT its first guess, and found no other low minimum by pushing the atoms around this vacancy."]}, "run_times": {"this_property": ["The learned potential PET-OMat, relaxations of a supercell with a vacancy (63 atoms, 1 defect position): 30 s on 16 vCPUs (Intel Xeon).", "r²SCAN relaxation in a fixed cell, 2 runs (9 k-points): 32 s (64 atoms, 4 steps) and 38 s (63 atoms, 5 steps) on 16 vCPUs (AMD EPYC).", "r²SCAN single point, 3 runs (63 atoms): from 26 s (16 k-points) to 38 s (9 k-points, spin-polarised) on 16 vCPUs (AMD EPYC), summing to 1.7 min.", "r²SCAN single point, 3 runs: from 6 s (8 atoms, 72 k-points) to 58 s (63 atoms, 9 k-points) on 4 vCPUs (AMD EPYC), summing to 72 s.", "Together these used 58 vCPU-minutes.", "Its runs, timed or not, include those on the perfect crystal, but not any shared ones behind its element's energy."]}}